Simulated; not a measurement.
{"material": "amorphous Nb₀.₇Tm₀.₃O₂.₂ on Si", "family": "amorphous insulators on silicon, germanium and other cubic channels", "design": {"channel": "Si", "host": "Nb", "guest": "Tm", "share": 0.3, "nitrogen": 0}, "what": "one cell of amorphous Nb₀.₇Tm₀.₃O₂.₂", "formula": "Nb21Tm9O66", "method": "Quenched from the melt with the learned potential PET-MAD, which also gave the vibrations, and relaxed with its cell in r²SCAN (our DFT code). The gap with vibrations is from one snapshot, so its difference from the gap at rest is noisy. A gap is at Γ. It passes over one filled level for every 20 anions, and up to as many empty ones that are spread over fewer than ten atoms. The number of empty levels that are passed over is 1 in r²SCAN, 1 in HSE06, and in dielectric-dependent PBE0 1 at rest and 0 in the snapshot. So those four gaps may not all end on the same level. With no empty level passed over in each, and the same filled ones, the gaps would be 3.50, 4.56, 5.17 and 5.05 eV. Our DFT code is version 0.2.0, and VASP is version 6.6.1, in our patched build r10. PET-MAD gives forces in two ways, as the gradient of its energy and by a quicker direct prediction, which needn't agree with it. This cell was quenched with the gradient, and the glasses in the method's own check against measurements with the direct forces. The optical permittivity is from r²SCAN in VASP.", "check_against_measurements": {"summary": "This method failed its check, against internal photoemission from one group on 12 channels and photoemission from seven groups on silicon. Between channels, a change in the insulator's conduction edge over the channel's valence edge was 0.68 eV off (root mean square), where 0.5 was allowed and predicting no change gives 0.70. A change of insulator was 0.69 eV off for electrons, against 0.64, and 0.87 for holes, against 0.92. Without silica, both were about twice as far off as predicting no change. Against internal photoemission, the conduction edges of insulators other than silica lay 0.5 eV too low on silicon, on average, and 0.5 eV too high on germanium. Barriers for holes were 0.7 eV too high on average, and Al₂O₃'s and HfO₂'s on silicon 0.9 to 2.3 eV too high. Nine of the alloy channels weren't compared, SiGe among them. The channel's gap, which the barrier for electrons subtracts, is unchecked, as are the density, the permittivity and the bonds.", "properties": {}}, "known_limit": "Where our DFT code holds a lanthanide's 4f shell in the core, it uses pslibrary's PAW files with an added f projector. That projector was set by agreement with VASP, so a repeat in VASP isn't wholly independent.", "caveats": ["The learned potential treated Tm as Lu. DFT has Tm with its 4f shell in the core, so the edges leave out any 4f levels.", "By our own rule, a cell is partly crystallised if its cations' strongest Bragg peak is over half a perfect crystal's. Glassy ones have 0.15 to 0.4 of it, and some lie between.", "The hybrid's gaps of these glasses can miss those of real films by about 2 eV either way. Silica's is 9.9 eV against a measured 8.9 (Afanas'ev and Stesmans, 2000)."], "quench_ps": 14.4, "partly_crystallised": false, "density_g_cm3": 5.391, "optical_permittivity_zz": 4.294, "gap_ev": {"r2scan": 3.703, "hse06": 4.774, "dielectric_dependent_pbe0": 5.383, "dielectric_dependent_pbe0_with_vibrations": 5.054}, "cations": {"Nb": {"anions_around": 5.667, "median_bond_angstrom": 1.947}, "Tm": {"anions_around": 6.778, "median_bond_angstrom": 2.261}}, "largest_force_left_ev_angstrom": 0.044, "structure_from_learned_potential": {"lattice_angstrom": [[11.216, 0.0, 0.0], [0.0, 11.216, 0.0], [0.0, 0.0, 11.216]], "sites_fractional": [["O", 0.1432, 0.8903, 0.5428], ["O", 0.5206, 0.3765, 0.4482], ["Nb", 0.4288, 0.2772, 0.0982], ["Nb", 0.921, 0.5438, 0.5543], ["O", 0.9429, 0.3773, 0.5122], ["O", 0.0338, 0.9393, 0.8045], ["O", 0.5709, 0.6314, 0.51], ["O", 0.9812, 0.2016, 0.8679], ["Nb", 0.9921, 0.1057, 0.2217], ["Nb", 0.4282, 0.6612, 0.4287], ["O", 0.3237, 0.5358, 0.3951], ["Tm", 0.417, 0.6977, 0.7647], ["O", 0.6217, 0.1123, 0.4911], ["Nb", 0.5828, 0.2213, 0.8128], ["O", 0.5425, 0.2651, 0.9731], ["O", 0.4312, 0.702, 0.9598], ["Nb", 0.0381, 0.2487, 0.45], ["O", 0.5666, 0.0761, 0.7335], ["O", 0.3561, 0.9449, 0.9781], ["O", 0.2184, 0.5221, 0.1662], ["Tm", 0.6054, 0.4533, 0.5973], ["O", 0.4574, 0.7372, 0.2911], ["O", 0.8374, 0.0911, 0.1139], ["Nb", 0.1713, 0.7482, 0.6162], ["Tm", 0.036, 0.1025, 0.7169], ["O", 0.8301, 0.3516, 0.0331], ["Nb", 0.9476, 0.8098, 0.8785], ["O", 0.041, 0.2027, 0.097], ["O", 0.3098, 0.175, 0.0751], ["O", 0.4622, 0.9635, 0.4208], ["O", 0.8244, 0.7878, 0.7798], ["O", 0.3832, 0.3774, 0.2312], ["Nb", 0.921, 0.7626, 0.3779], ["Nb", 0.1028, 0.5476, 0.8242], ["Tm", 0.7022, 0.7398, 0.6465], ["O", 0.0937, 0.6345, 0.5186], ["O", 0.8662, 0.865, 0.0065], ["Nb", 0.1571, 0.8395, 0.1748], ["O", 0.8936, 0.126, 0.585], ["O", 0.7674, 0.544, 0.6161], ["Tm", 0.1183, 0.5399, 0.323], ["Tm", 0.1698, 0.2646, 0.9582], ["Nb", 0.3284, 0.5592, 0.055], ["Nb", 0.5571, 0.0754, 0.322], ["O", 0.7168, 0.9217, 0.5724], ["O", 0.9285, 0.5783, 0.3843], ["O", 0.8042, 0.774, 0.2702], ["O", 0.0712, 0.7162, 0.7531], ["O", 0.7253, 0.0266, 0.3174], ["O", 0.0784, 0.739, 0.2922], ["O", 0.5552, 0.9703, 0.1902], ["O", 0.1182, 0.119, 0.3342], ["O", 0.1849, 0.377, 0.7949], ["O", 0.9827, 0.6397, 0.9369], ["Tm", 0.4408, 0.8377, 0.1176], ["Nb", 0.9152, 0.5053, 0.0367], ["O", 0.4588, 0.5136, 0.6999], ["O", 0.5235, 0.8335, 0.6659], ["Tm", 0.26, 0.026, 0.444], ["O", 0.4244, 0.2819, 0.76], ["O", 0.868, 0.7257, 0.536], ["O", 0.9772, 0.5181, 0.1791], ["O", 0.3742, 0.1782, 0.3879], ["O", 0.5089, 0.5298, 0.0709], ["O", 0.9133, 0.9299, 0.4245], ["O", 0.3278, 0.3914, 0.9968], ["O", 0.9956, 0.5047, 0.702], ["O", 0.2725, 0.8331, 0.7628], ["O", 0.2444, 0.5777, 0.7079], ["O", 0.3598, 0.029, 0.6137], ["O", 0.1997, 0.1033, 0.8431], ["O", 0.7338, 0.1531, 0.8907], ["O", 0.2762, 0.7303, 0.1311], ["O", 0.6101, 0.655, 0.8151], ["O", 0.6229, 0.7856, 0.0626], ["Nb", 0.6062, 0.6403, 0.9828], ["Nb", 0.8597, 0.198, 0.9828], ["O", 0.9054, 0.1858, 0.3491], ["O", 0.1416, 0.3533, 0.3739], ["O", 0.2309, 0.5999, 0.9281], ["Nb", 0.7929, 0.0373, 0.4852], ["O", 0.0084, 0.9431, 0.1968], ["Nb", 0.513, 0.9872, 0.5957], ["Nb", 0.2266, 0.9415, 0.8837], ["O", 0.2611, 0.9345, 0.2528], ["Nb", 0.3714, 0.3445, 0.3951], ["O", 0.3354, 0.7374, 0.5487], ["O", 0.046, 0.4306, 0.95], ["O", 0.5412, 0.2053, 0.2175], ["O", 0.1314, 0.1666, 0.561], ["Nb", 0.3244, 0.4067, 0.7049], ["O", 0.6642, 0.3281, 0.7259], ["O", 0.2921, 0.3599, 0.5545], ["O", 0.1247, 0.8664, 0.0021], ["Tm", 0.7465, 0.9122, 0.1501], ["O", 0.7612, 0.5812, 0.0202]]}, "structure_after_r2scan": {"lattice_angstrom": [[11.112, 0.024, 0.118], [0.024, 11.181, 0.25], [0.118, 0.25, 11.23]], "sites_fractional": [["O", 0.1366, 0.8914, 0.5379], ["O", 0.5172, 0.3881, 0.4332], ["Nb", 0.4345, 0.2838, 0.0915], ["Nb", 0.9236, 0.5473, 0.5614], ["O", 0.9643, 0.3841, 0.5124], ["O", 0.032, 0.9381, 0.801], ["O", 0.5712, 0.6345, 0.5078], ["O", 0.9839, 0.2043, 0.8704], ["Nb", 0.9879, 0.1037, 0.2264], ["Nb", 0.428, 0.6605, 0.4243], ["O", 0.3166, 0.5407, 0.3875], ["Tm", 0.4092, 0.6862, 0.7808], ["O", 0.6165, 0.1148, 0.4907], ["Nb", 0.5811, 0.2129, 0.8068], ["O", 0.5474, 0.2664, 0.9654], ["O", 0.4346, 0.7048, 0.9737], ["Nb", 0.0422, 0.2484, 0.4455], ["O", 0.5603, 0.0669, 0.7357], ["O", 0.3589, 0.9464, 0.9653], ["O", 0.1999, 0.5251, 0.1562], ["Tm", 0.6047, 0.4519, 0.5838], ["O", 0.4647, 0.7403, 0.2874], ["O", 0.8354, 0.0908, 0.1167], ["Nb", 0.1712, 0.7491, 0.614], ["Tm", 0.0321, 0.1076, 0.7175], ["O", 0.8265, 0.3507, 0.025], ["Nb", 0.9464, 0.8065, 0.8819], ["O", 0.0418, 0.1986, 0.0987], ["O", 0.3191, 0.1762, 0.0744], ["O", 0.462, 0.9638, 0.4229], ["O", 0.8217, 0.7802, 0.7884], ["O", 0.3792, 0.389, 0.2204], ["Nb", 0.9245, 0.7707, 0.3832], ["Nb", 0.1051, 0.5476, 0.828], ["Tm", 0.6991, 0.7358, 0.6534], ["O", 0.0936, 0.6348, 0.5225], ["O", 0.8676, 0.8669, 0.0085], ["Nb", 0.1582, 0.8413, 0.1732], ["O", 0.8899, 0.131, 0.5829], ["O", 0.7659, 0.5414, 0.6205], ["Tm", 0.1126, 0.5372, 0.3249], ["Tm", 0.1734, 0.2614, 0.9582], ["Nb", 0.3278, 0.5584, 0.0594], ["Nb", 0.5562, 0.081, 0.3213], ["O", 0.7143, 0.9221, 0.5789], ["O", 0.9259, 0.5856, 0.3908], ["O", 0.8021, 0.7782, 0.2838], ["O", 0.0705, 0.7146, 0.7553], ["O", 0.7247, 0.0297, 0.3203], ["O", 0.0794, 0.7359, 0.2928], ["O", 0.5546, 0.9788, 0.1905], ["O", 0.1175, 0.1153, 0.332], ["O", 0.1834, 0.3778, 0.7946], ["O", 0.9911, 0.6386, 0.9484], ["Tm", 0.4411, 0.8453, 0.1169], ["Nb", 0.9163, 0.4985, 0.0472], ["O", 0.4616, 0.51, 0.698], ["O", 0.5166, 0.8253, 0.6687], ["Tm", 0.2616, 0.0245, 0.4415], ["O", 0.4204, 0.276, 0.7629], ["O", 0.8725, 0.7288, 0.5449], ["O", 0.9657, 0.4914, 0.1945], ["O", 0.3755, 0.1813, 0.383], ["O", 0.5127, 0.5195, 0.0697], ["O", 0.9115, 0.938, 0.4276], ["O", 0.3276, 0.3948, 0.993], ["O", 0.9923, 0.5051, 0.7135], ["O", 0.2713, 0.8288, 0.7585], ["O", 0.2453, 0.5783, 0.7027], ["O", 0.3543, 0.0256, 0.6149], ["O", 0.1982, 0.1041, 0.8373], ["O", 0.7347, 0.1479, 0.8876], ["O", 0.277, 0.7292, 0.1348], ["O", 0.6079, 0.6502, 0.8243], ["O", 0.6246, 0.7876, 0.0681], ["Nb", 0.6098, 0.6407, 0.9914], ["Nb", 0.856, 0.1963, 0.9806], ["O", 0.9056, 0.1946, 0.3488], ["O", 0.1565, 0.3468, 0.366], ["O", 0.2485, 0.6024, 0.9172], ["Nb", 0.7889, 0.0422, 0.4882], ["O", 0.0055, 0.9393, 0.2035], ["Nb", 0.509, 0.9822, 0.598], ["Nb", 0.2281, 0.9412, 0.8748], ["O", 0.2644, 0.935, 0.2455], ["Nb", 0.3673, 0.3494, 0.3844], ["O", 0.3307, 0.7446, 0.5314], ["O", 0.0525, 0.4294, 0.9595], ["O", 0.5448, 0.2159, 0.2162], ["O", 0.1332, 0.1614, 0.5564], ["Nb", 0.3253, 0.4047, 0.7013], ["O", 0.6626, 0.3132, 0.707], ["O", 0.2965, 0.3598, 0.5526], ["O", 0.1265, 0.8686, 0.0011], ["Tm", 0.7453, 0.9126, 0.1539], ["O", 0.767, 0.5853, 0.0309]]}, "run_times": ["r²SCAN and HSE06 on the channel's crystal in our DFT code (8 atoms): 26 s on 16 vCPUs (Intel Xeon).", "melt and quench of the insulator on the channel with PET-MAD, 10 runs (213 atoms): 555 to 1,135 s each on 16 vCPUs (AMD EPYC, Intel Xeon).", "r²SCAN relaxation of the stack in our DFT code, 10 runs (213 atoms): 129 to 324 s each on 16 vCPUs (AMD EPYC, Intel Xeon).", "melt, quench and vibrations of the glass with PET-MAD, on its energy's gradient, 6 runs (96 atoms): 3,043 to 3,505 s each on 4 vCPUs (AMD EPYC).", "r²SCAN relaxation of the glass in our DFT code, 6 runs (96 atoms): 178 to 826 s each on 16 vCPUs (AMD EPYC, Intel Xeon).", "levels of the glass in our DFT code, once with HSE06 and twice with dielectric-dependent PBE0, 6 runs (96 atoms): 196 to 402 s each on 16 vCPUs (AMD EPYC)."]}